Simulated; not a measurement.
{"formula": "ZnVSF5", "space_group": "P-1", "property": "electronic permittivity and Born charges", "method": {"name": "HSE06 perturbation theory, with the ions held, on the structure from r²SCAN+U (U = 1 eV on V)", "program": "dft", "known_error": "In our tests of HSE06 on 15 magnetic insulators, beside four in which it gave no value or didn't finish, the electronic permittivity was typically 6% from the measured one, and no crystal's mean error was much over 10%, except in two compounds of Eu, whose values were 20 and 51% too high."}, "notes": ["The remaining notes are on the crystal's structure and ground state.", "In our tests on five chlorides and bromides, the gap in r²SCAN with a U was up to 1.5 eV too narrow. We have tested no fluoride, whose gap may be several eV too narrow.", "r²SCAN+U can choose the wrong magnetic order, or give one to a crystal that really has none."], "caution": "The crystal's structure or ground state is in some doubt; see the notes after the results.", "values": {"electronic_permittivity": null, "refractive_index": null, "principal_refractive_indices": null, "birefringence": null, "reflectance_below_the_gap": null, "electronic_polarisability_Å3_per_formula_unit": null, "electronic_permittivity_tensor": null, "born_charges_e": null}, "structure": {"cell": {"a": 6.135, "b": 6.297, "c": 8.873, "alpha": 91.7, "beta": 103.85, "gamma": 108.62}, "sites": [["Zn", "2i", 0.1105, 0.5315, 0.2301], ["V", "1a", 0, 0, 0], ["V", "1e", 0.5, 0.5, 0], ["S", "2i", 0.1612, 0.5937, 0.4927], ["F", "2i", -0.0406, 0.8146, 0.8256], ["F", "2i", 0.2273, 0.5583, 0.8823], ["F", "2i", 0.1359, 0.8245, 0.1296], ["F", "2i", 0.305, 0.1757, -0.0154], ["F", "2i", 0.4155, 0.5606, 0.1859]], "relaxed_in": "r²SCAN+U (U = 1 eV on V)", "starting_structure": "a calculated one from the Alexandria database"}, "ground_state": {"method": "r²SCAN+U", "program": "dft", "energy_above_hull_meV_per_atom": 133, "magnetic_order": "antiferromagnetic"}, "notes_on_the_results": {"notes": ["No permittivity is given. In HSE06 the crystal doesn't keep its magnetic order.", "The remaining notes are on the crystal's structure and ground state.", "The crystal's relaxation moved far from the starting structure."]}, "run_times": {"this_property": ["HSE06 single point (32 atoms, 12 k-points, spin-polarised): 38 min on 16 vCPUs (AMD EPYC)."]}}